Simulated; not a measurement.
{"formula": "SrGa2O4", "space_group": "P2_1/c", "property": "orbital make-up of the electronic states", "method": {"name": "r²SCAN, with Löwdin's projections of the states", "program": "our DFT code", "known_error": "In our tests on 61 crystals, our DFT code and VASP agreed within 0.05 eV on a centre and 1 point on a share nine times in ten, but another choice of orbitals often changes a share by 10 to 60% of itself, and typically moves a centre by 0.1 eV, or by 0.3 for an early metal's d and 0.7 for a metal's p."}, "notes": ["Our DFT code projects the states on free atoms' orbitals, made orthogonal by Löwdin's method, and our own script averages over energy, so counts and shares are approximate.", "A shell's centre is the mean energy of the middle 80% of its filled states, over all its element's atoms, and its marks are the means around their 10% and 90% points. Its count includes its share of the bonds, so a formally empty shell has one too.", "What a shell has below the lowest energy that is counted, as in the 2s bands of N, O and F, is left out, so its count can be short.", "Energies are from the valence-band top, and states are counted down to −12 eV, or −17 for Ga 4s. A shell may have gaps between its marks, so its centre is a mean and needn't be a level. Weight in a distant band can pull a mark far out, and the centre too.", "The shares of the highest filled and the lowest empty state are means over any states that are degenerate with them. Those within 0.3 eV can differ, since a flatter band nearby can outweigh that state.", "The empty d shell of Sr is projected on for the shares, and not for the counts.", "The d shell of Sr is wide enough to take in part of the neighbours' states, so its weight in the filled states can be too high.", "The remaining notes are on the crystal's structure and ground state.", "The gap in r²SCAN is typically 20 to 30% too narrow, by our tests."], "caution": "Some of these results are doubtful; see the notes after them.", "values": {"filled_shells": {"Ga 4s": {"electrons_per_atom": 0.5, "centre_eV": -4.89, "lower_mark_eV": -6.5, "upper_mark_eV": -3.2}, "Ga 4p": {"electrons_per_atom": 0.8, "centre_eV": -2.74, "lower_mark_eV": -6.5, "upper_mark_eV": -1.3}, "O 2p": {"electrons_per_atom": 5.1, "centre_eV": -1.51, "lower_mark_eV": -4.2, "upper_mark_eV": -0.3}}, "shares_within_0.3_eV_of_the_valence_band_top_percent": {"O 2p": 95, "Sr 4d": 1, "the rest": 3}, "shares_within_0.3_eV_of_the_conduction_band_bottom_percent": {"Ga 4s": 23, "O 2p": 10, "Ga 4p": 2, "Sr 4d": 1, "the rest": 65}, "shares_of_the_highest_filled_state_percent": {"O 2p": 95, "Sr 4d": 1, "the rest": 4}, "shares_of_the_lowest_empty_state_percent": {"Ga 4s": 22, "O 2p": 7, "Ga 4p": 1, "the rest": 69}}, "structure": {"cell": {"a": 8.387, "b": 8.99, "c": 10.687, "beta": 93.98}, "sites": [["Sr", "4e", 0.0041, 0.2119, 0.3692], ["Sr", "4e", 0.4639, 0.7374, 0.151], ["Ga", "4e", 0.1777, 0.0559, 0.1402], ["Ga", "4e", 0.2201, 0.5645, 0.3697], ["Ga", "4e", 0.2945, 0.1078, 0.6206], ["Ga", "4e", 0.3043, 0.5948, 0.8901], ["O", "4e", 0.0212, 0.0114, 0.8203], ["O", "4e", 0.1524, 0.2439, 0.076], ["O", "4e", 0.2173, 0.5647, 0.0419], ["O", "4e", 0.2261, 0.7495, 0.2926], ["O", "4e", 0.2594, 0.5859, 0.5395], ["O", "4e", 0.2829, 0.0792, 0.2983], ["O", "4e", 0.3516, 0.0585, 0.7859], ["O", "4e", 0.4903, 0.161, 0.5669]], "relaxed_in": "r²SCAN", "starting_structure": "a calculated one from the Materials Project"}, "ground_state": {"method": "r²SCAN", "program": "our DFT code", "energy_above_hull_meV_per_atom": 0, "magnetic_order": "none"}, "notes_on_the_results": {"notes": ["The rest of the states lies in shells that aren't named, such as most elements' outer s, or in no orbital, as between the atoms. At the conduction-band bottom it is so large that the named shells are a poor description. Most metals' empty p shells aren't projected on, so their neighbours' counts and shares take in part of that weight."]}, "run_times": {"this_property": ["Our DFT code, r²SCAN single point with density of states, 2 runs (56 atoms, 3×3×3 k-mesh, 294-point k-mesh for the density of states): 4.3 min each on 16 vCPUs (AMD EPYC).", "Of these, the runs added for the analysis of the shells (methods run: r²SCAN) used 69 vCPU-minutes.", "Of these, the runs added for the analysis of the band edges (methods run: r²SCAN) used 69 vCPU-minutes.", "A calculation may also rest on runs that weren't added for it."]}}